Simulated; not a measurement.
{"formula": "Ba2Ag3SnSb4", "space_group": "P-4m2", "property": "relaxed structure and formation energy", "method": {"name": "r²SCAN+rVV10", "program": "dft"}, "notes": ["A learned potential took the relaxation's first steps, and DFT finished it. No distortion of lower symmetry was looked for, except any that an order of spins or orbitals brings, so the crystal may be unstable against one.", "The values with spin–orbit coupling rest on a further run, with no atom moved. All the others leave it out.", "The hull is built from a list of measured and predicted phases of these elements, in the same method. Most of those were relaxed by a learned potential and then loosely by DFT, which in a few left the potential's cell as it was.", "In our tests the cohesive energies of 22 transition metals missed by 0.4 eV per atom on average, and a compound carries its elements' errors in proportion.", "The states at the Fermi level are averaged over about 0.1 eV.", "A label such as Ag1 counts that element's sites, in the structure's order.", "The formation energy is relative to bcc Ba, fcc Ag, grey Sn and rhombohedral Sb.", "Our list of phases has no other structure of this formula, so none was compared."], "structure": {"cell": {"a": 5.101, "c": 10.922}, "sites": [["Ba", "2g", 0, 0.5, 0.2595], ["Ag", "1a", 0, 0, 0], ["Ag", "2g", 0, 0.5, 0.6177], ["Sn", "1b", 0.5, 0.5, 0], ["Sb", "1c", 0.5, 0.5, 0.5], ["Sb", "1d", 0, 0, 0.5], ["Sb", "2g", 0, 0.5, 0.8699]], "relaxed_in": "r²SCAN+rVV10", "before_relaxation": {"source": "a calculated one from the Alexandria database", "space_group": "P-4m2", "cell": {"a": 5.145, "c": 11.173}, "sites": [["Ba", "2g", 0, 0.5, 0.2572], ["Ag", "1a", 0, 0, 0], ["Ag", "2g", 0, 0.5, 0.6194], ["Sn", "1b", 0.5, 0.5, 0], ["Sb", "1c", 0.5, 0.5, 0.5], ["Sb", "1d", 0, 0, 0.5], ["Sb", "2g", 0, 0.5, 0.869]]}}, "values": {"formation_energy_eV_per_atom": -0.522, "energy_above_hull_meV_per_atom": 56, "cohesive_energy_eV_per_atom": 3.38, "band_gap_eV": 0.0, "states_at_fermi_level_per_eV_per_atom": 0.2, "unenhanced_sommerfeld_coefficient_mJ_per_K2_per_mol_of_atoms": 0.47, "density_g_per_cm3": 7.04, "volume_Å3_per_atom": 28.42, "magnetic_order": "none", "formation_energy_with_spin_orbit_eV_per_atom": -0.524, "band_gap_with_spin_orbit_eV": 0.0, "states_at_fermi_level_with_spin_orbit_per_eV_per_atom": 0.19, "dimensions_of_bonding": 3, "is_polar": false, "nearest_neighbours_Å": {"Ag–Sb": 2.75, "Sn–Sb": 2.92, "Ba–Sb": 3.66}, "neighbours": {"Ba": "8 Sb (4 at 3.66 and 4 at 3.87 Å), 7 Ag (2 at 3.81, 4 at 3.85 and 1 at 3.91 Å) and 2 Sn at 3.81 Å [1 more Sb at 4.26 Å]", "Ag1": "4 Sb at 2.92 Å, 4 Sn at 3.61 Å and 4 Ba at 3.81 Å", "Ag2": "5 Sb (1 at 2.75 and 4 at 2.86 Å) and 5 Ba (4 at 3.85 and 1 at 3.91 Å)", "Sn": "4 Sb at 2.92 Å, 4 Ag at 3.61 Å and 4 Ba at 3.81 Å", "Sb1 and Sb2": "4 Ag at 2.86 Å, 4 Sb at 3.61 Å and 4 Ba at 3.66 Å", "Sb3": "3 Ag (1 at 2.75 and 2 at 2.92 Å), 2 Sn at 2.92 Å and 4 Ba at 3.87 Å [1 more Ba at 4.26 Å]"}, "lowest_mixture_of_other_formulas": [{"formula": "BaAg2Sb2", "space_group": "C2/m", "share_of_atoms": 0.625, "formation_energy_eV_per_atom": -0.583, "structure_is_from": "our own calculations"}, {"formula": "BaSn3Sb4", "space_group": "Pnma", "share_of_atoms": 0.2, "formation_energy_eV_per_atom": -0.374, "structure_is_by_analogy": true}, {"formula": "BaAgSb", "space_group": "P6_3/mmc", "share_of_atoms": 0.15, "formation_energy_eV_per_atom": -0.925, "structure_is_from": "the Materials Project"}, {"formula": "Sn", "share_of_atoms": 0.025}], "energy_above_that_mixture_meV_per_atom": 56}, "notes_on_the_results": {"notes": ["No lower state came from starting with parallel spins."], "on_the_method": {"known_error": "On compounds with a large volume per atom in our tests, it missed measured formation enthalpies by 0.06 eV per atom and volumes by 1.7% on average. Its competing phases and elements may have used any of our builds. Put on one zero, their energies agreed within 0.13 meV per atom in nine of ten, but about one magnetic run in fifty ended in another state."}}, "run_times": {"relaxation_and_ground_state": ["The learned potential PET-MAD, first guess at the structure, which DFT may not use (10 atoms): 11 s on 4 vCPUs (AMD EPYC).", "r²SCAN+rVV10 single point, 5 runs (10 atoms): from 11 s (128 k-points, light settings) to 24 s (294 k-points) on 4 vCPUs (AMD EPYC), summing to 99 s.", "r²SCAN+rVV10 relaxation (10 atoms, 128 k-points, 6 steps): 10 s on 16 vCPUs (AMD EPYC).", "r²SCAN+rVV10 single point with band energies (10 atoms, 192 k-points, bands at 102 k-points): 19 s on 16 vCPUs (AMD EPYC).", "r²SCAN+rVV10 single point with density of states (10 atoms, 64 k-points, 512-point k-mesh for the density of states): 13 s on 16 vCPUs (AMD EPYC).", "r²SCAN+rVV10+SOC single point with density of states (10 atoms, 64 k-points, 512-point k-mesh for the density of states): 39 s on 16 vCPUs (AMD EPYC).", "Together these used 29 vCPU-minutes."]}}